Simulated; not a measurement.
{"formula": "C5H5CuIN3O", "space_group": "C2/c", "property": "Bader charges", "method": {"name": "r²SCAN+rVV10, with Bader's analysis of the density", "program": "our DFT code", "known_error": "In our tests on over 100 crystals, our DFT code's and VASP's mean charges of an element differed by 0.01 e in the median, and by about 0.3 e at most, in perchlorates, where our DFT code's match a calculation with all the electrons."}, "notes": ["Sites are numbered by element in the order of the structure's list, and are given only where an element's atoms differ by 0.05 e or more.", "A Bader charge is not an oxidation state: in a salt it's usually smaller, and in an alloy it also counts how the atoms share the space.", "Our own script averages the atoms' charges, and gives any maximum of the density on a bond between two like atoms of a non-metal or metalloid to those atoms.", "The values leave out spin–orbit coupling.", "The remaining notes are on the crystal's structure and ground state.", "r²SCAN binds monovalent Cu in halides too weakly against divalent Cu and the metal, by 0.3 to 0.5 eV for each Cu atom in our tests against measurement. So it makes the real CuCl, CuBr and CuI unstable, and halides with less Cu too stable.", "r²SCAN+rVV10 puts Cu's and Ag's filled d levels too high, so such a compound's gap is typically 0.6 to 1.1 eV too narrow, and can close."], "values": {"mean_charges_e": {"Cu": 0.46, "C": 0.75, "O": -1.25, "N": -1.31, "H": 0.27, "I": -0.42}, "charges_of_unlike_sites_e": {"C1": 1.58, "C2": 0.56, "C3": 0.56, "C4": 0.56, "C5": 0.52, "N1": -1.34, "N2": -1.28, "N3": -1.3, "H1": 0.49, "H2": 0.52, "H3": 0.12, "H4": 0.14, "H5": 0.11}, "mean_basin_volumes_Å3": {"Cu": 14.0, "C": 8.7, "O": 18.7, "N": 15.9, "H": 4.8, "I": 41.7}}, "structure": {"cell": {"a": 29.19, "b": 3.965, "c": 14.277, "beta": 110.74}, "sites": [["Cu", "8f", 0.2314, 0.1709, 0.2889], ["C", "8f", 0.0467, 0.259, 0.6211], ["C", "8f", 0.0819, 0.0797, 0.7099], ["C", "8f", 0.101, 0.1863, 0.3598], ["C", "8f", 0.1293, 0.0313, 0.712], ["C", "8f", 0.1483, 0.2429, 0.3616], ["O", "8f", 0.0627, 0.4007, 0.5615], ["N", "8f", -0.0003, 0.2539, 0.6118], ["N", "8f", 0.0673, 0.0287, 0.2836], ["N", "8f", 0.1626, 0.134, 0.2873], ["H", "8f", 0.0117, 0.1336, 0.8376], ["H", "8f", 0.0249, 0.3705, 0.9495], ["H", "8f", 0.0903, 0.2693, 0.4217], ["H", "8f", 0.1403, 0.1238, 0.6518], ["H", "8f", 0.1751, 0.3772, 0.4227], ["I", "8f", 0.2204, 0.1664, 0.0998]], "relaxed_in": "r²SCAN+rVV10", "starting_structure": "a measured one from the Crystallography Open Database"}, "ground_state": {"method": "r²SCAN+rVV10", "program": "our DFT code", "energy_above_hull_meV_per_atom": 188, "magnetic_order": "none"}, "run_times": {"this_property": ["Our DFT code, r²SCAN+rVV10 single point with Bader charges (64 atoms, 48 k-points): 53 s on 16 vCPUs (AMD EPYC)."]}}